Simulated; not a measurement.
{"formula": "CaGa2O4", "space_group": "Pna2_1", "property": "the electronic and static permittivities, Born charges and optical vibrations at Γ", "method": {"name": "the dielectric response, starting from the crystal as relaxed in B3LYP", "program": "our DFT code", "run_in": "B3LYP", "by_quantity": ["birefringence: B3LYP, of the electrons alone, at long wavelengths; in size", "refractive index: B3LYP, of the electrons alone, at long wavelengths"], "in_general": "Perturbation theory gives the electronic permittivity and, except in most magnets, the Born charges. Where it can't take the ground state's functional, another stands in. Harmonic vibrations give the ions' part. Against measurements, r²SCAN's electronic permittivity was typically 5% off (HSE06's 2%), at worst 31% high or 66% low, and the top frequency 3%. Across 120 crystals, r²SCAN's static permittivity was typically 4% off below 20, and 21% above. Our DFT code gives the electrons' response and force constants. A repeat uses VASP. Our own scripts take slopes where runs give only forces or Berry phases, impose symmetry and sum rules, find the modes, and apply Gonze and Lee's formulas.", "caveats": ["Our DFT code calculated the response to a field and the vibrations at Γ by perturbation theory in B3LYP, for the relaxed crystal. The force constants come from a coarser k-mesh than usual, and are corrected by the change that r²SCAN shows between the two. The field's k-mesh was a little too coarse. So the response is corrected by two thirds of the change that r²SCAN shows from that mesh to a converged one, since HSE06's electronic permittivity changed by about that share in our tests.", "Those differ slightly, which adds to the error of any difference between the runs, and can by itself fail a check."]}, "values": {"electronic_permittivity": 3.11, "static_permittivity": 10.8, "refractive_index": 1.764, "birefringence": 0.041, "lowest_optical_vibration_at_Γ_in_cm⁻¹": 60, "highest_vibration_at_Γ_without_the_longitudinal_shift_in_cm⁻¹": 751, "highest_vibration_at_Γ_with_the_longitudinal_shift_in_cm⁻¹": 779}, "structure": {"cell": {"a": 10.41, "b": 7.856, "c": 9.267}, "sites": [["Ca", "4a", 0.1115, 0.0104, 0], ["Ca", "4a", 0.1828, 0.5001, 0.046], ["Ga", "4a", 0.0965, 0.6826, 0.668], ["Ga", "4a", 0.1123, 0.285, 0.6679], ["Ga", "4a", 0.1331, 0.6933, 0.3414], ["Ga", "4a", 0.1497, 0.243, 0.3414], ["O", "4a", 0.0297, 0.4783, 0.6068], ["O", "4a", 0.0368, 0.2352, 0.8439], ["O", "4a", 0.0443, 0.1779, 0.1917], ["O", "4a", 0.0879, 0.1401, 0.51], ["O", "4a", 0.1861, 0.6509, 0.8359], ["O", "4a", 0.1976, 0.4713, 0.3198], ["O", "4a", 0.2062, 0.7487, 0.519], ["O", "4a", 0.2083, 0.7896, 0.1751]], "relaxed_in": "B3LYP", "starting_structure": "a measured one from the Crystallography Open Database"}, "notes_on_the_results": {"notes": ["Our DFT code calculated the response to a field and the vibrations at Γ by perturbation theory in B3LYP, for the relaxed crystal. The force constants come from a coarser k-mesh than usual, and are corrected by the change that r²SCAN shows between the two. The field's k-mesh was a little too coarse. So the response is corrected by two thirds of the change that r²SCAN shows from that mesh to a converged one, since HSE06's electronic permittivity changed by about that share in our tests. Uncorrected, its mean is 3.09.", "Electronic permittivity ε∞, with the ions held: 3.15 along a, 3.02 along b and 3.17 along c, with a mean of 3.11. Well below the gap and above the vibrations, the mean gives a refractive index of 1.764, and the birefringence is 0.041.", "Born charges in e, as means over directions, with their range over an element's sites: Ca +2.37 to +2.47, Ga +2.65 to +2.78, O −1.99 to −1.92.", "Static permittivity, with the ions free and the cell held: 10.1 along a, 11.5 along b and 10.7 along c, with a mean of 10.8. Of the 7.65 that the ions add to the mean, 0.68 comes from the vibration at 174 cm⁻¹ (kinetic energy 48% O, 33% Ca and 19% Ga). The lowest vibration that adds 0.1 or more is at 106 cm⁻¹ (36% Ca, 34% Ga and 30% O), and adds 0.28. The polar vibrations' mean frequency, weighted by what each adds and taken over inverse squares, is 168 cm⁻¹. That leaves out those under 64 cm⁻¹, which together add only 0.07.", "Optical vibrations at Γ, without the longitudinal shift, run from 60 to 751 cm⁻¹, and number 165. The lowest one's kinetic energy is 55% Ga, 27% O and 18% Ca, and the highest one's 94% O. With the field that a long polar wave brings, the highest frequency in any direction is 779 cm⁻¹."]}, "run_times": {"this_calculation": ["Our DFT code, B3LYP DFPT Γ-point phonons with their ground state (56 atoms, 8 k-points): 4.5 h on 32 vCPUs (Intel Xeon).", "Our DFT code, r²SCAN DFPT Γ-point phonons with their ground state, 2 runs (56 atoms): 3.9 min (8 k-points) and 7.6 min (3×3×3 k-mesh) on 16 vCPUs (AMD EPYC).", "Our DFT code, B3LYP single point (56 atoms, 4 k-points): 29 s on 16 vCPUs (AMD EPYC).", "Our DFT code, B3LYP DFPT permittivity and Born charges with their ground state (56 atoms, 4 k-points): 12 min on 32 vCPUs (AMD EPYC).", "Our DFT code, r²SCAN DFPT permittivity and Born charges with their ground state (56 atoms, 4 k-points): 3.2 min on 16 vCPUs (AMD EPYC).", "Our DFT code, r²SCAN DFPT permittivity and Born charges with their ground state (56 atoms, 3×3×3 k-mesh, further k-points of its own for the field's response): 86 s on 16 vCPUs (AMD EPYC).", "Together these used 155 vCPU-hours."]}}